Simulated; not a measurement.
{"formula": "CH3O7PrS", "space_group": "P4_3", "property": "band gap under pressure", "method": {"name": "r²SCAN+rVV10, from cells of slightly less and more volume with the shape and atoms relaxed, at 0 K", "program": "our DFT code", "known_error": "In our tests of r²SCAN on nine mostly stiff crystals without moments, the gap's dE/d ln V was on average 1.0 eV from the measured one and its dE/dP 7 meV per GPa, though a soft crystal's error per GPa can be many times that; none of those tests used our PAW files with 4f in the core."}, "notes": ["The remaining notes are on the crystal's structure and ground state.", "Pr is calculated as trivalent, with its 4f electrons held in the core, so their moment and levels are left out. Its PAW file is pslibrary's, regenerated with an added f projector that was set by agreement with VASP.", "Pr's filled 4f level can really lie above the anions' bands, and narrow the gap greatly.", "The gap in r²SCAN+rVV10 is usually too narrow, unless a real 4f level lies inside it."], "caution": "Some of these results are doubtful; see the notes after them.", "values": {"gap_slope_with_pressure_meV_per_GPa": null, "gap_slope_with_log_volume_eV": null, "least_direct_gap_slope_with_log_volume_eV": null, "hydrostatic_bulk_modulus_GPa": 46.0}, "structure": {"cell": {"a": 6.903, "c": 11.646}, "sites": [["Pr", "4a", 0.1092, 0.3533, 0], ["H", "4a", 0.0039, 0.8348, 0.9575], ["H", "4a", 0.1715, 0.5944, 0.7739], ["H", "4a", 0.3728, 0.5363, 0.8206], ["C", "4a", 0.0913, 0.8434, 0.0359], ["S", "4a", 0.2567, 0.384, 0.3106], ["O", "4a", 0.0084, 0.8577, 0.3227], ["O", "4a", 0.1363, 0.3259, 0.2116], ["O", "4a", 0.1352, 0.4662, 0.4015], ["O", "4a", 0.1366, 0.6909, 0.0882], ["O", "4a", 0.2108, 0.6441, 0.6058], ["O", "4a", 0.2392, 0.5618, 0.8445], ["O", "4a", 0.3998, 0.5336, 0.2744]], "relaxed_in": "r²SCAN+rVV10", "starting_structure": "a measured one from the Crystallography Open Database"}, "ground_state": {"method": "r²SCAN+rVV10", "program": "our DFT code", "energy_above_hull_meV_per_atom": 25, "band_gap_eV": 5.07, "magnetic_order_without_4f_moments": "none"}, "notes_on_the_results": {"notes": ["With 2% less and more volume (steps of 0.02 in ln V), and the shape and atoms relaxed, the pressure changes by +1.00 and −0.84 GPa, which is a bulk modulus of 46.0 GPa. Each 1% of volume changes a by 0.38% and c by 0.23%.", "The r²SCAN+rVV10 gap changes by +11 meV when squeezed and by 0 meV when stretched. Those make no single slope. The squeezed side alone gives a dE/d ln V of −0.53 eV and the stretched side −0.02, and neither counts as a result.", "The least direct gap changes by +17 meV when squeezed and by −2 meV when stretched. Those make no single slope. The squeezed side alone gives a dE/d ln V of −0.85 eV and the stretched side −0.09, and neither counts as a result."]}, "run_times": {"this_property": ["Our DFT code, r²SCAN+rVV10 relaxation in a fixed cell, 5 runs (52 atoms, 64 k-points): from 34 s (4 steps) to 93 s (8 steps) on 16 vCPUs, summing to 5.3 min.", "Our DFT code, r²SCAN+rVV10 single point with band energies, 3 runs (52 atoms, 16 k-points, bands at 22 k-points): 15 to 22 s each on 16 vCPUs (AMD EPYC), summing to 54 s.", "Together these used 99 vCPU-minutes."]}}